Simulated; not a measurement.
{"formula": "La6Mg23P", "space_group": "Fm-3m", "property": "relaxed structure and formation energy", "method": {"name": "r²SCAN", "program": "dft", "known_error": "On alloys and other crystals with few anions or none in our tests, it missed measured formation enthalpies by 0.05 eV per atom and volumes by 1.5% on average. Its competing phases and elements may have used one too. Put on one zero, their energies agreed within 0.13 meV per atom in nine of ten, but about one magnetic run in fifty ended in another state."}, "notes": ["A learned potential took the relaxation's first steps, and DFT finished it. No distortion of lower symmetry was looked for, except any that an order of spins or orbitals brings, so the crystal may be unstable against one.", "The hull is built from a list of measured and predicted phases of these elements, in the same method. Most of those were relaxed by a learned potential and then loosely by DFT, which in a few left the potential's cell as it was.", "The states at the Fermi level are averaged over about 0.1 eV.", "A label such as Mg1 counts that element's sites, in the structure's order.", "Our list of phases has no other structure of this formula, so none was compared."], "values": {"formation_energy_eV_per_atom": -0.25, "energy_above_hull_meV_per_atom": 0, "cohesive_energy_eV_per_atom": 2.46, "band_gap_eV": 0.0, "states_at_fermi_level_per_eV_per_atom": 0.73, "unenhanced_sommerfeld_coefficient_mJ_per_K2_per_mol_of_atoms": 1.73, "density_g_per_cm3": 3.02, "volume_Å3_per_atom": 26.09, "magnetic_order": "none", "dimensions_of_bonding": 3, "is_polar": false, "nearest_neighbours_Å": {"La–P": 2.96, "Mg–Mg": 2.99}, "neighbours": {"La": "1 P at 2.96 Å and 12 Mg (8 at 3.60 and 4 at 3.72 Å)", "Mg1": "8 Mg at 3.09 Å [cube]", "Mg2": "8 Mg (4 at 2.99 and 4 at 3.19 Å) and 4 La at 3.72 Å [icosahedron]", "Mg3": "10 Mg at 3.09 to 3.57 Å and 3 La at 3.60 Å", "Mg4": "9 Mg (3 at 2.99, 3 at 3.18 and 3 at 3.19 Å) and 3 La at 3.60 Å [icosahedron]", "P": "6 La at 2.96 Å [PLa₆ octahedron]"}, "lowest_mixture_of_other_formulas": [{"formula": "LaMg3", "space_group": "Fm-3m", "share_of_atoms": 0.473, "formation_energy_eV_per_atom": -0.152, "structure_is_from": "the Materials Project"}, {"formula": "La2Mg17", "space_group": "P6_3/mmc", "share_of_atoms": 0.461, "formation_energy_eV_per_atom": -0.093, "structure_is_from": "the Materials Project"}, {"formula": "LaP", "space_group": "Fm-3m", "share_of_atoms": 0.067, "formation_energy_eV_per_atom": -1.823, "structure_is_from": "the Materials Project"}], "energy_above_that_mixture_meV_per_atom": -14}, "measured": ["Measured at 298 K: a = 14.635 Å (Wrubl et al., Inorganic Chemistry, 2015; COD 4344483). The relaxed volume is 0.1% smaller. In the measured cell, the relaxed fractional coordinates put every atom within 0.04 Å of its measured place.", "Measured: volume 26.12 Å³/atom (298 K, diffraction)."], "structure": {"cell": {"a": 14.628}, "sites": [["La", "24e", 0.2979, 0, 0], ["Mg", "4a", 0, 0, 0], ["Mg", "24d", 0, 0.25, 0.25], ["Mg", "32f", 0.1221, 0.1221, 0.1221], ["Mg", "32f", 0.3272, 0.3272, 0.3272], ["P", "4b", 0.5, 0.5, 0.5]], "relaxed_in": "r²SCAN", "before_relaxation": {"source": "a measured one from the Crystallography Open Database", "space_group": "Fm-3m", "cell": {"a": 14.635}, "sites": [["La", "24e", 0.2972, 0, 0], ["Mg", "4a", 0, 0, 0], ["Mg", "24d", 0, 0.25, 0.25], ["Mg", "32f", 0.1206, 0.1206, 0.1206], ["Mg", "32f", 0.3265, 0.3265, 0.3265], ["P", "4b", 0.5, 0.5, 0.5]]}}, "notes_on_the_results": {"notes": ["The formation energy is relative to double hcp La, hcp Mg and black P (measured enthalpies start from red P or else from white P, which lies higher).", "The relaxed crystal is itself among the listed phases, one from the Materials Project, and the Materials Project or the COD lists a sample in its space group.", "No lower state came from starting with parallel or opposed spins."]}, "run_times": {"relaxation_and_ground_state": ["r²SCAN single point, 2 runs (30 atoms): 18 s (4×4×4 k-mesh, light settings) and 50 s (16 k-points, spin-polarised) on 4 vCPUs (AMD EPYC).", "r²SCAN single point, 8 runs: from 11 s (30 atoms, 5×5×5 k-mesh) to 39 s (60 atoms, 32 k-points, spin-polarised, light settings) on 16 vCPUs, summing to 3.4 min.", "r²SCAN relaxation (30 atoms, 4×4×4 k-mesh, 4 steps): 13 s on 16 vCPUs (AMD EPYC).", "r²SCAN single point with band energies (30 atoms, 4×4×4 k-mesh, bands at 32 k-points): 14 s on 16 vCPUs (AMD EPYC).", "Together these used 66 vCPU-minutes."]}}